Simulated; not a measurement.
{"formula": "Ni4Pd15Au", "space_group": "P4/mmm", "property": "magnetic ground state among collinear orders", "method": {"name": "r²SCAN", "program": "dft", "known_error": "On metals of V to Ni other than oxides and halides in our tests, it told rightly whether a magnet has a net moment or is an antiferromagnet in 82 of 96, made strong magnets' net moments 14% too large on average, and gave moments to 13 of 22 that have no magnetic order. Its competing phases and elements may have used any of our builds. Put on one zero, their energies agreed within 0.13 meV per atom in nine of ten, but about one magnetic run in fifty ended in another state."}, "notes": ["The moments are spins alone, and a site's is that within a sphere whose radius is about 0.4 of its atom's shortest bond.", "A label such as Ni1 counts that element's sites, in the structure's order.", "The values with spin–orbit coupling rest on a further run, with no atom moved and the spins started along c. All the others leave it out.", "Moments that are too large can reverse the polarisation's sign, as they do in iron.", "In our tests r²SCAN made most magnetic metals' net moments too large, a few by over half. A weak moment can be several times too large, and even a large one may not be real."], "caution": "Some of these results are doubtful; see the notes after them.", "values": {"magnetic_order": "ferromagnetic", "kind_of_order_is_decided_in_this_method": false, "net_moment_μB_per_formula_unit": 8.9, "magnetisation_T": 0.36, "site_moments_μB": {"Ni1": 1.2, "Ni2": 1.16, "Pd1": 0.21, "Pd2": 0.34, "Pd3": 0.33, "Pd4": [0.34, 0.31], "Pd5": [0.29, 0.26], "Pd6": 0.35}, "spin_polarisation_at_fermi_level_percent": -54, "with_spin_orbit": {"sizes_of_spin_moments_μB": {"Ni": 1.17, "Pd": {"from": 0.17, "to": 0.34}}, "net_spin_moment_μB_per_formula_unit": 8.47}, "without_it_on_the_same_k_points": {"sizes_of_spin_moments_μB": {"Ni": 1.18, "Pd": {"from": 0.18, "to": 0.35}}, "net_spin_moment_μB_per_formula_unit": 8.66}, "list_of_orders_from_another_structure_or_filling": [{"order": "spins opposed in none of the Ni2–Ni2 pairs at 3.76 Å, none of the Ni1–Ni2 pairs at 3.80 Å, 1/4 of the Ni1–Ni1 pairs at 3.86 Å and none at 7.88 Å", "energy_meV_per_magnetic_atom": -8.1}, {"order": "parallel spins", "energy_meV_per_magnetic_atom": 0}, {"order": "spins opposed in none of the Ni2–Ni2 pairs at 3.76 Å, none of the Ni1–Ni2 pairs at 3.80 Å, none of the Ni1–Ni1 pairs at 3.86 Å and all at 7.88 Å", "energy_meV_per_magnetic_atom": 8.5}, {"order": "spins opposed in all of the Ni2–Ni2 pairs at 3.76 Å, none of the Ni1–Ni2 pairs at 3.80 Å, none of the Ni1–Ni1 pairs at 3.86 Å and none at 7.88 Å", "energy_meV_per_magnetic_atom": 38}]}, "structure": {"cell": {"a": 3.871, "c": 19.247}, "sites": [["Ni", "2g", 0, 0, 0.2038], ["Ni", "2g", 0, 0, 0.4014], ["Pd", "1c", 0.5, 0.5, 0], ["Pd", "2e", 0, 0.5, 0.5], ["Pd", "2h", 0.5, 0.5, 0.2054], ["Pd", "2h", 0.5, 0.5, 0.4016], ["Pd", "4i", 0, 0.5, 0.1072], ["Pd", "4i", 0, 0.5, 0.3032], ["Au", "1a", 0, 0, 0]], "relaxed_in": "r²SCAN", "starting_structure": "a calculated one from the Alexandria database"}, "ground_state": {"method": "r²SCAN", "program": "dft", "energy_above_hull_meV_per_atom": 32}, "notes_on_the_results": {"notes": ["Opposed spins lay about as low or lower in the rougher runs, and that order may not have been relaxed in the structure by which parallel spins then gained, so the kind of order isn't decided.", "By their coarse meshes of k-points, the list's energies can be several meV off.", "The runs in the list of orders had another structure, spin state or filling of the orbitals than the ground state, so their energies don't measure the coupling of its spins.", "The polarisation is averaged over about 0.1 eV, and is negative since it favours the minority spin.", "This is the lowest state found from 27 collinear starts. The list's distances and energies, per Ni, are from rougher runs with fewer k-points, on the structure to which parallel spins first relaxed. With the two compared states relaxed and with the full k-points, the best other state (spins opposed in all of the Ni2–Ni2 pairs at 3.76 Å, none of Ni1–Ni2 at 3.80 Å, none of Ni1–Ni1 at 3.86 Å and all at 7.88 Å) lies 24 meV per Ni higher. The list leaves out further states, from +45 up.", "Parallel spins gain 52 meV per Ni by a distortion that changes the crystal's symmetry, to which an opposed order led.", "A distortion to a lower symmetry strains the crystal by up to 0.2% and shifts atoms by up to 0.03 Å, which is averaged out in the structure that is given.", "Another order, which lay 8.5 meV per Ni above parallel spins in the rougher runs, has no final run on this state's structure. So their lead may be smaller."]}}